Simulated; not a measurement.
{"formula": "La3Rh8Sn", "space_group": "R3m", "property": "plasma frequency and Fermi velocity", "method": {"name": "r²SCAN", "program": "The DFT code and BoltzTraP2 26.3.1", "known_error": "In our tests on 28 metals, its plasma frequencies missed the measured ones by 13% in the median and were mostly too high, most of all in the magnets Fe and FeSn, at 1.7 and 2.6 times the measured."}, "notes": ["BoltzTraP2 interpolated the bands from 290 irreducible k-points. The sums over the Fermi surface are at 300 K, without spin–orbit coupling. The plasma frequency is Drude's, unscreened. All electrons are taken to have one mean free path λ, which isn't calculated. Correlations that make electrons heavier are left out."], "structure": {"cell": {"a": 5.377, "c": 26.345}, "sites": [["La", "3a", 0, 0, 0], ["La", "3a", 0, 0, 0.1268], ["La", "3a", 0, 0, 0.5064], ["Rh", "3a", 0, 0, 0.3137], ["Rh", "3a", 0, 0, 0.8143], ["Rh", "9b", 0.1663, 0.8337, 0.8995], ["Rh", "9b", 0.1682, 0.8318, 0.3961], ["Sn", "3a", 0, 0, 0.6303]], "relaxed_in": "r²SCAN", "starting_structure": "a calculated one from the Alexandria database"}, "values": {"plasma_frequency_eV": 3.07, "rms_fermi_velocity_1e5_m_per_s": 3.06, "resistivity_times_mean_free_path_1e-16_ohm_m2": 17.6, "lowest_plasma_frequency_eV": 2.69, "highest_plasma_frequency_eV": 3.24, "resistivity_times_mean_free_path_along_best_axis_1e-16_ohm_m2": 15.9, "resistivity_times_mean_free_path_along_worst_axis_1e-16_ohm_m2": 22.2}, "ground_state": {"method": "r²SCAN", "program": "dft", "energy_above_hull_meV_per_atom": 71, "magnetic_order": "none"}, "notes_on_the_results": {"notes": ["The plasma frequency is 3.24 eV in the ab plane and 2.69 along c, with a root mean square of 3.07. On their own k-mesh, these sums have 0.71 states per eV and atom at the Fermi level.", "The resistivity times λ is 15.9 × 10⁻¹⁶ Ω m² in the ab plane and 22.2 along c, with a harmonic mean of 17.6."]}, "run_times": {"this_property": ["r²SCAN single point with band energies (12 atoms, 242 k-points, bands at 48 k-points): 32 s on 4 vCPUs (AMD EPYC).", "r²SCAN single point with band energies, 4 runs (12 atoms, 242 k-points): from 16 s (bands at 98 k-points) to 55 s (bands at 320 k-points) on 16 vCPUs, summing to 2.5 min.", "BoltzTraP2, band interpolation and Boltzmann transport, 3 runs (12 atoms, 8 bands): from 3 s (48 irreducible k-points) to 4 s (290 irreducible k-points) on 4 vCPUs (AMD EPYC), summing to 10 s.", "Together these used 44 vCPU-minutes."]}}